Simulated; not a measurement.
{"material": "amorphous SiO₂/largely crystalline HfO₂ with an oxide layer of 75% Dy and 25% Ba", "family": "dipole layers between amorphous silica and largely crystalline hafnia", "design": {"dopant": "Dy", "codopant": "Ba", "share": 25}, "added_cations_1e14_per_cm2": {"Ba": 1.81, "Dy": 5.44}, "method": "Learned potentials made this structure. NEP89 quenched the two films, and PET-MAD relaxed them, and then, with every mass set to 25 u, melted the middle of the stack at 5000 K, held it at 3200 K for 4.5 ps, cooled it to 1400 K in 9 ps and then to 100 K, and relaxed it. r²SCAN in our DFT code at 500 eV (PAW, Γ point, dipole correction) then relaxed it for up to 12 steps, towards 0.12 eV/Å. Atoms tagged 0 stayed where the potentials put them, and those tagged 2 moved as one body. The undoped stacks' and crystalline oxides' values were calculated beforehand in our DFT code, with the same PAW files. A threshold shift is the vacuum step of a blank, which is the same stack with a layer of HfO₂, less this stack's. The learned potential is poor for open 4f shells, so it melted Y in place of Dy, and only the DFT relaxation tells the two apart. There Dy is trivalent, with its 4f electrons held in the core, so their levels are left out of the gap.", "check_against_measurements": "This method missed its check: for six elements, differences between mean shifts were 0.32 V off, where 0.25 was allowed and predicting no change gives 0.44. That supports a large change's direction, and not its size. The other quantities are unchecked. No measured shift was compared for Ba. Measured with Dy alone, in other stacks: about −0.25 V from a 1 nm cap, of which an unknown share reached the interface (Van Elshocht et al., Journal of Vacuum Science and Technology B 27, 209, 2009).", "limits": "There is no silicon channel, gate metal or fixed charge, and the layer was put at the interface by hand. The potentials have no explicit long-range electrostatics. PET-MAD's energies favour large dipoles more than r²SCAN's do, so it probably exaggerates differences between layers. The slab's free faces can set its gap. The melt's height is fixed by an assumed volume for each oxide, which the added thickness mostly repeats.", "note": "This is one small glass. Its step scatters from glass to glass by 0.6 to 1.2 V, depending on the layer, so only the mean of many is a prediction. A state's shares are as our DFT code divides it among the atoms, and another division would give other shares.", "caution": "Some of these results are doubtful; see the notes after them.", "zero_of_the_shifts": "The blank only adds HfO₂ to HfO₂, which should shift nothing, yet its vacuum step lies 0.26 ± 0.05 V from that of the stack with no layer, for an unknown cause. So the zero of these shifts is unsure by about that much, and those from the blank were mostly more negative than the measured ones.", "threshold_shift_of_all_cells_V": {"mean": -0.667, "standard_error": 0.075, "cells": 128, "mean_from_the_stack_with_no_layer": -0.402}, "r2SCAN": {"vacuum_step_hafnia_less_silica_eV": -2.013, "slab_gap_eV": 3.694, "highest_filled_state_shares": {"Si": 0.0, "O": 0.94, "Hf": 0.01, "Dy": 0.04, "Ba": 0.01}, "lowest_empty_state_shares": {"Si": 0.0, "O": 0.39, "Hf": 0.61, "Dy": 0.0, "Ba": 0.0}, "threshold_shift_V": 1.161, "largest_force_left_eV_per_angstrom": 0.571, "dopants": {"Ba": {"effective_coordination_number": 5.64, "oxygen_bond_angstrom": 2.745, "share_of_its_oxygens_on_Si": 0.45, "share_of_its_oxygens_on_Hf": 0.45}, "Dy": {"effective_coordination_number": 5.49, "oxygen_bond_angstrom": 2.269, "share_of_its_oxygens_on_Si": 0.26, "share_of_its_oxygens_on_Hf": 0.74}}, "Si_O_Si_bridges": 44, "oxygens_on_one_Si": 8, "O_O_bonds": 0}, "structure_from_the_learned_potentials": {"cell_angstrom": [10.5, 10.5, 29.0], "elements": "Si O Si O O O O O O Si O O O O Si Si O Si O Si O O O O Si O Si Si O O Si O O Si Si Si O O O Si O Si O O O Si Si Si Si O O O O O O O O O O O Si Si O O Si O O Si O O O O O O O Hf Hf O O Hf O O O Hf O O Hf O Hf O O Hf O Hf O O Hf Hf O O Hf O O Hf O O O O Hf Hf Hf O O O O O Hf O Hf O O O O O O O O Hf Hf O O O Hf Hf Hf O O O O O O Hf Hf O O O O O O O O O Dy O Ba Dy Dy Dy O O Dy Ba Dy", "tags": "0001010000110101000111100111100111110110010100100001100100011101111000111121211111212121212121111122121121212222111221222221121112212212122212221111111111111111111", "positions_angstrom": [[9.522, 5.212, 6.268], [1.116, 10.161, 7.478], [8.882, 2.516, 6.261], [1.467, 10.223, 11.436], [2.77, 6.05, 5.435], [8.434, 5.441, 12.544], [8.828, 3.955, 5.484], [6.67, 3.954, 8.834], [2.35, 8.626, 5.553], [1.227, 9.735, 5.889], [8.962, 6.838, 10.136], [2.695, 7.298, 12.011], [7.623, 1.512, 5.994], [4.382, 8.317, 9.863], [9.323, 7.994, 6.207], [3.387, 4.463, 8.992], [2.025, 3.406, 5.173], [4.542, 7.228, 8.718], [2.175, 1.933, 7.224], [2.809, 0.402, 10.857], [8.131, 0.958, 10.649], [0.839, 1.841, 9.411], [2.736, 1.979, 11.234], [5.944, 7.46, 7.9], [6.15, 8.318, 6.52], [6.478, 0.442, 12.88], [1.134, 7.386, 11.622], [9.916, 7.894, 9.357], [2.871, 0.245, 9.252], [8.635, 5.38, 7.635], [1.447, 2.0, 5.766], [6.613, 9.468, 10.307], [5.87, 2.125, 10.77], [3.932, 7.254, 13.11], [9.242, 5.583, 11.176], [1.492, 2.854, 10.56], [1.71, 0.561, 5.046], [4.236, 3.126, 9.168], [4.15, 5.742, 13.57], [3.375, 7.465, 6.004], [9.518, 6.581, 5.425], [7.031, 1.523, 11.738], [7.717, 8.217, 6.1], [4.291, 5.762, 9.361], [3.365, 7.484, 7.629], [2.111, 4.739, 6.149], [0.844, 10.031, 12.969], [8.258, 4.146, 8.611], [6.875, 0.624, 7.16], [3.033, 4.495, 7.445], [9.944, 7.774, 7.714], [7.665, 2.681, 12.613], [0.433, 3.202, 11.645], [5.924, 9.937, 6.612], [8.842, 2.826, 7.859], [9.321, 9.315, 9.84], [4.935, 7.755, 5.548], [0.576, 4.932, 6.647], [10.242, 9.147, 5.519], [0.896, 7.805, 10.052], [7.99, 10.17, 9.673], [5.747, 2.678, 9.251], [5.98, 1.523, 8.152], [0.288, 5.991, 11.776], [5.208, 9.026, 11.038], [8.964, 4.356, 10.076], [5.65, 0.27, 15.638], [1.67, 0.915, 8.376], [10.326, 1.927, 5.889], [8.086, 10.448, 8.005], [2.08, 4.236, 9.905], [0.498, 8.381, 12.813], [8.501, 1.059, 20.297], [8.377, 9.731, 16.063], [1.475, 4.666, 23.95], [2.737, 7.731, 16.146], [8.48, 6.111, 22.42], [1.572, 8.751, 19.782], [9.785, 9.036, 18.739], [10.409, 7.5, 19.821], [10.304, 5.975, 18.457], [1.445, 0.975, 20.272], [6.723, 2.276, 21.944], [10.26, 2.12, 19.836], [1.468, 2.223, 23.887], [4.568, 4.815, 16.324], [3.224, 3.519, 23.526], [3.11, 6.435, 18.085], [6.725, 3.526, 23.53], [6.997, 1.278, 18.074], [4.978, 9.917, 23.947], [3.088, 2.234, 19.775], [10.222, 7.518, 21.929], [3.294, 7.77, 19.728], [6.599, 6.533, 18.156], [3.499, 8.888, 17.786], [6.504, 7.724, 19.836], [7.424, 0.4, 14.797], [6.728, 10.245, 22.133], [8.481, 9.923, 23.944], [8.498, 10.309, 17.92], [3.228, 4.99, 22.135], [3.684, 8.229, 14.424], [6.915, 2.325, 19.73], [10.225, 10.245, 22.123], [4.929, 6.366, 20.209], [3.223, 2.268, 21.939], [8.879, 3.491, 19.24], [4.978, 0.86, 22.424], [10.228, 8.772, 23.513], [1.476, 0.857, 22.412], [10.217, 2.272, 21.933], [3.588, 4.011, 19.043], [6.467, 4.076, 18.888], [8.351, 2.042, 15.218], [8.476, 2.23, 23.896], [4.978, 6.108, 22.423], [1.443, 3.752, 17.068], [3.229, 8.771, 23.517], [6.738, 7.524, 21.938], [3.232, 7.517, 21.934], [3.23, 10.241, 22.126], [4.972, 4.669, 23.955], [10.161, 1.218, 17.968], [4.88, 8.97, 19.993], [1.478, 7.475, 23.882], [3.167, 1.102, 18.17], [1.666, 4.961, 18.569], [8.248, 5.269, 18.433], [8.488, 7.48, 23.895], [6.727, 4.996, 22.141], [7.003, 9.217, 18.634], [8.476, 0.864, 22.418], [1.477, 6.103, 22.416], [4.93, 5.23, 18.144], [4.971, 2.226, 23.9], [5.051, 1.46, 20.123], [4.983, 7.476, 23.893], [8.477, 4.674, 23.951], [10.227, 4.99, 22.13], [8.414, 6.641, 20.186], [6.733, 8.773, 23.523], [10.223, 3.52, 23.522], [1.479, 9.917, 23.937], [8.59, 4.862, 16.567], [5.223, 8.011, 12.313], [1.593, 6.289, 20.316], [4.02, 2.639, 14.261], [1.184, 8.801, 16.389], [1.26, 3.472, 19.859], [1.795, 6.159, 15.506], [4.194, 10.281, 11.523], [9.756, 2.48, 13.164], [2.038, 0.032, 13.922], [6.204, 4.342, 14.096], [9.893, 3.098, 16.437], [1.453, 10.116, 18.07], [2.691, 4.187, 15.061], [9.952, 0.296, 13.295], [0.357, 3.634, 14.631], [5.075, 10.432, 18.09], [9.953, 6.486, 14.581], [4.128, 0.593, 13.939]]}, "structure_after_r2SCAN": {"cell_angstrom": [10.5, 10.5, 29.0], "elements": "Si O Si O O O O O O Si O O O O Si Si O Si O Si O O O O Si O Si Si O O Si O O Si Si Si O O O Si O Si O O O Si Si Si Si O O O O O O O O O O O Si Si O O Si O O Si O O O O O O O Hf Hf O O Hf O O O Hf O O Hf O Hf O O Hf O Hf O O Hf Hf O O Hf O O Hf O O O O Hf Hf Hf O O O O O Hf O Hf O O O O O O O O Hf Hf O O O Hf Hf Hf O O O O O O Hf Hf O O O O O O O O O Dy O Ba Dy Dy Dy O O Dy Ba Dy", "tags": "0001010000110101000111100111100111110110010100100001100100011101111000111121211111212121212121111122121121212222111221222221121112212212122212221111111111111111111", "positions_angstrom": [[9.522, 5.212, 6.268], [1.116, 10.161, 7.478], [8.882, 2.516, 6.261], [1.527, 10.227, 11.348], [2.77, 6.05, 5.435], [8.726, 5.066, 12.552], [8.828, 3.955, 5.484], [6.67, 3.954, 8.834], [2.35, 8.626, 5.553], [1.227, 9.735, 5.889], [9.096, 6.719, 10.19], [2.767, 7.365, 11.916], [7.623, 1.512, 5.994], [4.364, 8.372, 9.805], [9.323, 7.994, 6.207], [3.433, 4.472, 8.973], [2.025, 3.406, 5.173], [4.542, 7.228, 8.718], [2.175, 1.933, 7.224], [2.858, 0.445, 10.816], [8.2, 0.939, 10.573], [0.831, 1.841, 9.401], [2.723, 2.019, 11.21], [5.944, 7.46, 7.9], [6.15, 8.318, 6.52], [6.519, 0.142, 12.643], [1.202, 7.456, 11.568], [9.946, 7.829, 9.354], [2.93, 0.312, 9.213], [8.635, 5.38, 7.635], [1.447, 2.0, 5.766], [6.623, 9.48, 10.172], [5.992, 2.184, 10.794], [4.046, 7.236, 12.926], [9.47, 5.419, 11.17], [1.514, 2.893, 10.486], [1.71, 0.561, 5.046], [4.263, 3.129, 9.202], [4.184, 5.713, 13.387], [3.375, 7.465, 6.004], [9.518, 6.581, 5.425], [7.076, 1.352, 11.679], [7.717, 8.217, 6.1], [4.338, 5.763, 9.37], [3.365, 7.484, 7.629], [2.111, 4.739, 6.149], [0.933, 10.105, 12.892], [8.258, 4.146, 8.611], [6.875, 0.624, 7.16], [3.033, 4.495, 7.445], [9.944, 7.774, 7.714], [7.705, 2.243, 12.866], [0.443, 3.387, 11.505], [5.924, 9.937, 6.612], [8.842, 2.826, 7.859], [9.304, 9.218, 9.86], [4.935, 7.755, 5.548], [0.576, 4.932, 6.647], [10.242, 9.147, 5.519], [0.949, 7.81, 9.996], [8.034, 10.134, 9.622], [5.774, 2.676, 9.253], [5.98, 1.523, 8.152], [0.435, 6.03, 11.801], [5.256, 9.053, 10.949], [9.001, 4.284, 10.044], [6.046, 0.289, 15.394], [1.67, 0.915, 8.376], [10.326, 1.927, 5.889], [8.086, 10.448, 8.005], [2.108, 4.268, 9.852], [0.574, 8.447, 12.767], [9.014, 1.166, 19.916], [8.726, 9.691, 15.605], [1.999, 4.755, 23.53], [3.133, 7.694, 16.009], [9.004, 6.2, 22.0], [2.064, 8.827, 19.413], [10.244, 9.1, 18.349], [10.916, 7.561, 19.39], [10.781, 6.017, 18.043], [1.953, 1.05, 19.857], [7.247, 2.364, 21.524], [10.789, 2.207, 19.434], [1.993, 2.311, 23.467], [5.018, 4.782, 16.014], [3.748, 3.607, 23.106], [3.754, 6.546, 17.771], [7.249, 3.614, 23.11], [7.499, 1.327, 17.681], [5.502, 10.005, 23.526], [3.564, 2.344, 19.34], [10.746, 7.607, 21.509], [3.804, 7.86, 19.381], [7.11, 6.618, 17.754], [3.923, 9.002, 17.405], [7.029, 7.818, 19.421], [7.792, 0.486, 14.433], [7.252, 10.334, 21.713], [9.005, 10.012, 23.524], [8.983, 10.353, 17.425], [3.752, 5.078, 21.714], [3.907, 8.233, 14.23], [7.419, 2.362, 19.321], [10.749, 10.333, 21.702], [5.47, 6.455, 19.837], [3.747, 2.357, 21.518], [9.421, 3.51, 18.679], [5.502, 0.948, 22.004], [10.752, 8.861, 23.092], [2.0, 0.945, 21.991], [10.741, 2.361, 21.512], [4.082, 4.121, 18.666], [6.995, 4.171, 18.6], [8.822, 1.978, 15.194], [9.0, 2.319, 23.476], [5.502, 6.196, 22.003], [1.968, 3.562, 16.777], [3.754, 8.859, 23.096], [7.262, 7.612, 21.518], [3.756, 7.605, 21.514], [3.754, 10.33, 21.706], [5.496, 4.757, 23.534], [10.656, 1.222, 17.599], [5.395, 9.049, 19.574], [2.002, 7.564, 23.462], [3.654, 1.18, 17.771], [2.2, 5.065, 18.007], [8.736, 5.337, 18.077], [9.012, 7.568, 23.474], [7.251, 5.084, 21.72], [7.508, 9.298, 18.219], [9.0, 0.952, 21.998], [2.001, 6.191, 21.996], [5.468, 5.284, 17.794], [5.495, 2.314, 23.48], [5.553, 1.54, 19.7], [5.507, 7.565, 23.472], [9.001, 4.762, 23.531], [10.751, 5.078, 21.71], [8.928, 6.704, 19.795], [7.257, 8.862, 23.102], [10.748, 3.608, 23.102], [2.003, 10.005, 23.517], [8.989, 4.927, 16.211], [5.339, 7.935, 12.131], [2.114, 6.355, 19.866], [4.315, 2.532, 14.059], [1.549, 8.713, 16.158], [1.743, 3.574, 19.401], [2.17, 5.984, 15.814], [4.246, 10.305, 11.463], [9.876, 2.694, 13.097], [2.158, 0.08, 13.819], [6.383, 4.358, 13.822], [10.31, 3.125, 16.276], [1.923, 10.203, 17.73], [2.98, 4.086, 14.791], [10.049, 0.43, 13.13], [0.706, 3.756, 14.425], [5.568, 10.52, 17.688], [10.315, 6.513, 14.627], [4.361, 0.47, 13.851]]}, "notes_on_the_results": {"known_limit": "Where our DFT code holds a lanthanide's 4f shell in the core, it uses pslibrary's PAW files with an added f projector. That projector was set by agreement with VASP, so a repeat in VASP isn't wholly independent. "}, "run_times": ["melt and quench of 2 cells with the learned potential PET-MAD, 64 runs (163 atoms): 2,041 to 4,757 s each on 4 vCPUs (AMD EPYC, Intel Xeon).", "r²SCAN relaxation in our DFT code, 128 runs (163 atoms): 119 to 1,450 s each on 16 vCPUs (AMD EPYC, Intel Xeon).", "HSE06 single point in our DFT code, 4 runs (163 atoms): 458 to 1,595 s each on 16 vCPUs (AMD EPYC, Intel Xeon)."]}